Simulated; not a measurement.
{"formula": "FeB4", "space_group": "P6_3/mmc", "property": "relaxed structure and formation energy", "method": {"name": "r²SCAN", "program": "dft", "known_error": "On magnetic metals in our tests, it missed measured formation enthalpies by 0.08 eV per atom and volumes by 2% on average. Its competing phases and elements may have used one too. Put on one zero, their energies agreed within 0.13 meV per atom in nine of ten, but about one magnetic run in fifty ended in another state."}, "notes": ["A learned potential took the relaxation's first steps, and DFT finished it. No distortion of lower symmetry was looked for, except any that an order of spins or orbitals brings, so the crystal may be unstable against one.", "The hull is built from a list of measured and predicted phases of these elements, in the same method. Most of those were relaxed by a learned potential and then loosely by DFT, which in a few left the potential's cell as it was.", "In our tests the cohesive energies of 22 transition metals missed by 0.4 eV per atom on average, and a compound carries its elements' errors in proportion.", "The states at the Fermi level are averaged over about 0.1 eV.", "A label such as B1 counts that element's sites, in the structure's order.", "The formation energy is relative to ferromagnetic bcc Fe and α-rhombohedral B.", "r²SCAN puts the magnetic metals Cr, Fe and Co too low in energy beside many of their compounds, so one that has been made can seem unstable, most of all where that element is among its competing phases. In our tests, the formation energies of CoSb, Co₂P, Zr₂Co, HfCo₂, FeGe, FeSi and Cr₃Si lay about 0.1 to 0.2 eV per atom above measured ones, but those of Pt's alloys with Cr or Fe (CrPt₃, FePt, FePt₃ and Fe₃Pt) lay about as far below.", "r²SCAN can give a metal moments that are too large, or that the real one lacks, and can choose the wrong order."], "structure": {"cell": {"a": 2.868, "c": 10.037}, "sites": [["Fe", "2c", "1/3", "2/3", 0.25], ["B", "4f", "1/3", "2/3", 0.0437], ["B", "4f", "1/3", "2/3", 0.6246]], "relaxed_in": "r²SCAN", "before_relaxation": {"source": "a calculated one from the Open Quantum Materials Database", "space_group": "P6_3/mmc", "cell": {"a": 2.867, "c": 10.007}, "sites": [["Fe", "2c", "1/3", "2/3", 0.25], ["B", "4f", "1/3", "2/3", 0.0434], ["B", "4f", "1/3", "2/3", 0.6259]]}}, "values": {"formation_energy_eV_per_atom": -0.054, "energy_above_hull_meV_per_atom": 52, "cohesive_energy_eV_per_atom": 5.94, "band_gap_eV": 0.0, "states_at_fermi_level_per_eV_per_atom": 0.27, "unenhanced_sommerfeld_coefficient_mJ_per_K2_per_mol_of_atoms": 0.64, "density_g_per_cm3": 4.6, "volume_Å3_per_atom": 7.15, "magnetic_order": "ferromagnetic", "kind_of_order_is_decided_in_this_method": true, "net_moment_μB_per_formula_unit": 1.1, "dimensions_of_bonding": 3, "is_polar": false, "nearest_neighbours_Å": {"B–B": 1.69, "Fe–B": 2.07}, "neighbours": {"Fe": "8 B (2 at 2.07 and 6 at 2.08 Å) and 6 Fe at 2.87 Å", "B1": "7 B (1 at 1.69, 3 at 1.84 and 3 at 1.87 Å) and 1 Fe at 2.07 Å", "B2": "4 B (1 at 1.69 and 3 at 1.84 Å) and 3 Fe at 2.08 Å"}, "lowest_mixture_of_other_formulas": [{"formula": "B", "share_of_atoms": 0.6}, {"formula": "FeB", "space_group": "Cmcm", "share_of_atoms": 0.4, "formation_energy_eV_per_atom": -0.265, "structure_is_from": "the Materials Project"}], "energy_above_that_mixture_meV_per_atom": 52}, "measured": ["Measured on FeB4 (Pnnm): Sommerfeld coefficient 2.04 mJ/(K² mol of atoms) (from the specific heat).", "Measured on FeB4 (phase not stated): band gap 0 eV (a metal, no gap).", "Measured on FeB4 (Pnnm): volume 7.28 Å³/atom (diffraction)."], "notes_on_the_results": {"notes": ["Another structure of this formula, a measured one (COD 1512396) in space group Pnnm, lies 38 meV per atom below the crystal. That structure has a formation energy of −0.092 eV per atom and 7.1 Å³ per atom, and is listed with 10 atoms in its primitive cell. On its own mesh of k-points, that structure's gap is zero in r²SCAN.", "Its electrons could fill whole bands, but these overlap the next by at least 1.81 eV."]}, "run_times": {"relaxation_and_ground_state": ["The learned potential PET-OMat, first guess at the structure, which DFT may not use (10 atoms): 10 s on 4 vCPUs (AMD EPYC).", "r²SCAN single point, 10 runs (10 atoms): from 6 s (784 k-points, light settings) to 18 s (1,734 k-points, spin-polarised) on 4 vCPUs (AMD EPYC), summing to 1.9 min.", "r²SCAN single point, 9 runs (spin-polarised): from 7 s (20 atoms, 338 k-points, light settings) to 18 s (20 atoms, 867 k-points) on 16 vCPUs (AMD EPYC), summing to 1.7 min.", "r²SCAN relaxation, 3 runs (spin-polarised): from 10 s (10 atoms, 676 k-points, 7 steps) to 15 s (20 atoms, 264 k-points, 6 steps) on 16 vCPUs (AMD EPYC), summing to 38 s.", "r²SCAN single point with band energies (10 atoms, 1,734 k-points, bands at 248 k-points, spin-polarised): 13 s on 16 vCPUs (AMD EPYC).", "Together these used 49 vCPU-minutes."]}}